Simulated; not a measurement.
{"step": "CH3CH* → CH3* + CH*", "face": "NiAl(110)", "about": "Part of a network of reactions for the thermal atomic layer deposition of NiAl on itself. The slab was cut from the crystal at rev-vdW-DF2's lattice (a = 2.881 Å), and is 6.2 Å thick, with its lowest 50% of atoms held and Al and Ni outermost. In rev-vdW-DF2 it had the lowest surface energy of 8 endings of 5 low-index faces that aren't polar, each in its smallest cell, at chemical potentials midway between those of the film's equilibria with its two neighbouring solids. In rev-vdW-DF2's tests of this slab with Cl, CO and an adatom, a finer k-mesh than the energies' moved an energy of adsorption by up to 0.02 eV (1.2%), a wider cell (where the site was the same) by 0.01 eV (1.1%), and more held layers by 0.04 eV (2.9%), where the percentages are of those energies' mean size.", "method": "Plane-wave PAW DFT in our DFT code. rev-vdW-DF2 made the structures and vibrations, from starts that learned potentials proposed, and r²SCAN+rVV10, optB88-vdW and RPBE are single points on those structures. optB88-vdW is close kin to rev-vdW-DF2, so their agreement shows little, and RPBE has no dispersion, so it binds large fragments too weakly. A star marks what is adsorbed. Each fragment is alone in its cell on a clean face, where a film that grows is crowded and rough. Energies are electronic, with no zero-point energy unless they say so. The slab is Al32Ni32, with its lowest 32 atoms held, in a cell of 0.94 nm² by 22.5 Å, with a dipole correction. Its k-mesh is 2×2 shifted for structures and 3×3 for energies, which are extrapolated from a Gaussian smearing of 0.2 eV. Each energy had a search for lower electronic states. rev-vdW-DF2's also tested for a magnet, and the other methods have spin only where it found one. Wavenumbers are with the slab held still, so by the reduced mass the stretch of a bond to one of its atoms is too low, by up to about half where that atom is much the lighter. Reactants and products are each at their lowest found, and apart, from runs that aren't among those timed here. Atoms count as bonded within 1.22 times the sum of their covalent radii plus 0.1 Å, and hollows of different stacking aren't told apart.", "search": "The learned potential PET-MAD began 18 scans and 40 guesses with the bonds half made, and refined the lowest, which it also tried at 24 other places. Another learned potential climbed from 32 copies of the lowest tops. DFT tried 2 of the lowest paths, and a lower one may exist. Moves between sites and conformers are taken to be faster than the step. One calculator jumped between all these structures, which is the likely cause of any warning on its trajectory's energy.", "known_errors": ["Against 15 barriers of small molecules on Ru, Rh, Ir and NiAl, derived from measurements (three are those of functionals that match molecular beams, one of them RPBE), the mean absolute error was 0.41 eV (46% of the mean size) in rev-vdW-DF2, 0.50 (55%) in r²SCAN+rVV10, 0.35 (39%) in optB88-vdW and 0.16 (18%) in RPBE. On average rev-vdW-DF2 put the 7 from the gas 0.56 eV (77%) too low, the 5 splittings on the surface 0.29 eV (31%) too low and the 3 recombinations 0.28 eV (22%) too high. In rev-vdW-DF2, 29 differences between them of over 0.2 eV (0.87 on average) were 58% off, and 86% had the right sign. So rev-vdW-DF2 missed our pass mark (0.2 eV and 25%, with differences under 50% off and 85% right in sign). RPBE met it. Trends between faces are barely tested. No measured case had a halogen, a precursor or a large ligand, or was on Mo or a silicide.", "A random 162 steps were searched again on PET-MAD alone, about three times as hard and from another seed. In rev-vdW-DF2 its top was over 0.1 eV lower (about 14% of a typical barrier) in 24, and that much higher in 11. Only 10 of the lower ones were converged saddles that lead to the products, and those were at most 0.5 eV lower.", "As a test of the program alone, VASP made r²SCAN+rVV10 single points on the same structures for 1099 steps of smaller fragments without spin. Its barriers differed from our DFT code's by a mean 0.004 eV (0.6% of their mean size), and by at most 0.03."], "outcome": "The top is a saddle that was converged on DFT's forces, with a negative curvature along its mode. DFT relaxations from its two sides gave the structures before and after it. Those could stop at 0.05 eV/Å, so either may be a shelf and no true minimum.", "top_above_the_reactants_eV": {"rev-vdW-DF2": 1.08, "r²SCAN+rVV10": 1.09, "optB88-vdW": 1.11, "RPBE": 1.12, "range": "0.04 eV, 4% of their mean size (0.03 eV without RPBE)"}, "reaction_energy_eV": {"rev-vdW-DF2": 0.06, "r²SCAN+rVV10": -0.09, "optB88-vdW": 0.09, "RPBE": 0.18, "range": "0.27 eV, 257% of their mean size (0.18 eV without RPBE)", "signs": "differ"}, "rates": {"about": "By transition-state theory, at kT/h over the highest in free energy of the top and the two sides, with no tunnelling, diffusion or count of equivalent paths. Where two fragments meet, a constant is per site, and is to be multiplied by both coverages. The adsorbate's atoms vibrate harmonically on a rigid slab, with imaginary modes and those under 50 cm⁻¹ raised to that, which understates the entropy of what is loosely bound.", "°C": [200, 300, 400], "forward": {"rev-vdW-DF2_zero_point_change_to_the_top_eV": -0.06, "rev-vdW-DF2_prefactor_over_the_top_at_300_°C_per_s": "5.9e+12", "log10_rate_constant_per_s": {"rev-vdW-DF2": [1.8, 3.8, 5.2], "r²SCAN+rVV10": [1.7, 3.7, 5.1], "optB88-vdW": [1.6, 3.6, 5.0], "RPBE": [1.4, 3.5, 4.9], "range": [0.4, 0.3, 0.3], "range_without_RPBE": [0.2, 0.2, 0.2]}}, "backward": {"rev-vdW-DF2_zero_point_change_to_the_top_eV": 0.03, "rev-vdW-DF2_prefactor_over_the_top_at_300_°C_per_s": "1.5e+13", "log10_rate_constant_per_s": {"rev-vdW-DF2": [1.9, 3.9, 5.3], "r²SCAN+rVV10": [0.2, 2.5, 4.1], "optB88-vdW": [2.0, 4.0, 5.4], "RPBE": [2.8, 4.6, 5.9], "range": [2.6, 2.1, 1.8], "range_without_RPBE": [1.8, 1.5, 1.3]}}}, "in_rev-vdW-DF2": {"apart": {"CH3CH*": "C to 1 Al and 2 Ni; H to 1 Ni", "CH3*": "C to 1 Al and 2 Ni", "CH*": "C to 2 Al and 2 Ni"}, "along_the_path": {"before": {"eV_against_the_top_on_the_structures_mesh": -0.94, "parting_C1–C3_Å": 1.54, "bonded": "C to 2 Al and 2 Ni; H to 1 Ni"}, "top": {"eV_against_the_top_on_the_structures_mesh": 0.0, "parting_C1–C3_Å": 1.96, "bonded": "C to 2 Al and 2 Ni; C to 1 Ni"}, "after": {"eV_against_the_top_on_the_structures_mesh": -0.96, "parting_C1–C3_Å": 3.07, "bonded": "C to 2 Al and 2 Ni; C to 1 Ni"}}, "at_the_top": {"bonds_to_the_slab_Å": {"C1–Ni(s)": [1.88, 2.07], "C1–Al(s)": [2.2, 2.21], "C3–Ni(s)": [2.13]}, "own_bonds_Å": {"C1–H2": 1.1, "C3–H4": 1.09, "C3–H5": 1.09, "C3–H6": 1.11}, "bader_charge_e": -1.2, "bader_charges_e": {"C1": -1.23, "H2": 0.07, "C3": -0.12, "H4": 0.03, "H5": 0.03, "H6": 0.04}, "work_function_eV": {"clean": 4.89, "with_it": 4.4}, "d_band_centre_of_the_bonded_atoms_when_clean_eV": -1.53, "largest_move_of_a_slab_atom_Å": 0.51, "wavenumbers_cm-1": "479i 102 217 232 261 325 521 609 721 842 999 1176 1391 1402 2886 2949 3017 3082", "structure_Å": "C1 0.00 0.00 1.03; H2 -0.38 -0.54 1.91; C3 0.84 1.19 2.35; H4 1.42 0.43 2.88; H5 -0.07 1.48 2.88; H6 1.47 2.08 2.21; Al(s) -1.63 1.10 0.03; Al(s) 1.58 -1.17 0.03; Ni(s) 0.98 1.39 0.23; Ni(s) -0.99 -1.40 -0.14"}}, "run_times": ["a search for a fragment's poses with the learned potential PET-MAD (70 atoms): 150 s on 16 vCPUs (AMD EPYC).", "a search for a step's saddles with the learned potential PET-MAD (70 atoms): 877 s on 16 vCPUs (AMD EPYC).", "rev-vdW-DF2 search for a saddle and its ends in our DFT code, with the learned potential PET-MAD choosing the steps (70 atoms): 471 s on 16 vCPUs (AMD EPYC).", "rev-vdW-DF2 relaxation of a slab in our DFT code (64 atoms): 23 s on 16 vCPUs (AMD EPYC).", "rev-vdW-DF2 single point on a slab in our DFT code, with a search for lower electronic states, 3 runs (64 to 70 atoms): 11 to 165 s each on 16 vCPUs (AMD EPYC).", "r²SCAN+rVV10 single point on a slab in our DFT code, with a search for lower electronic states, 2 runs (64 to 70 atoms): 71 to 99 s each on 16 vCPUs (AMD EPYC).", "optB88-vdW single point on a slab in our DFT code, with a search for lower electronic states, 2 runs (64 to 70 atoms): 18 to 31 s each on 16 vCPUs (AMD EPYC).", "RPBE single point on a slab in our DFT code, with a search for lower electronic states, 2 runs (64 to 70 atoms): 17 to 31 s each on 16 vCPUs (AMD EPYC).", "searches for saddles and their ends with a learned potential, and not DFT (70 atoms): 23 s on one shared H100.", "rev-vdW-DF2 force constants of an adsorbate by finite differences in our DFT code (70 atoms): 505 s on 16 vCPUs (AMD EPYC)."]}